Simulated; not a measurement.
{"title": "Selective deposition: binding and first reactions of Si(nBu)(OH)₃ [butyltrihydroxysilane] on amorphous Al₂O₃ with 7.2 OH per nm²", "notation": "A star marks what is bound to the surface. nBu is butyl and OH is hydroxo.", "series": [{"series": "Selective deposition: Si(nBu)(OH)₃ [butyltrihydroxysilane] on each surface", "what_changes": "the surface"}, {"series": "Selective deposition: each inhibitor on amorphous Al₂O₃ with 7.2 OH per nm²", "what_changes": "the inhibitor"}], "method": {"slab": "The slab was cut from a glass that the learned potential PET-MAD-S 1.6 quenched from the melt, and that r²SCAN+rVV10 relaxed to zero stress. Its lower part is held, and carries three split water molecules. That potential placed the water, and annealed the slab, and r²SCAN+rVV10 then chose among several forms. For this record DFT relaxed all but the 52 held atoms of the slab's 111 (Al₃₆H₁₄O₆₁), in a periodic cell of 10.36 by 10.70 Å at 90° (1.11 nm²) that is 35 Å high.", "dft": "Plane-wave PAW DFT, with a cutoff of 540 eV (around which the plane waves fade out), the Γ point alone, Gaussian smearing of 0.01 eV and a dipole correction. Each gas is one molecule in a box, at the same cutoff. Structures were converged on r²SCAN+rVV10's own forces, to 0.03 eV/Å unless a doubt says otherwise, by our optimiser, in which a learned potential only chooses the next point. Each energy is then a single point with a search for lower electronic states, magnetic ones included. The values in HSE06-D3(BJ), optB88-vdW, rev-vdW-DF2 and ωB97M-V are such single points on r²SCAN+rVV10's structures, and not those methods' own minima or saddles.", "search_for_poses": "Poses of the whole molecule were proposed by the learned potential PET-MAD-S 1.6.0 and another learned potential, from 240 starts and by brief heating. DFT relaxed 7 of the lowest. The bound state is the lowest that stayed whole, of those and of the reactions' own starts, and a lower one may exist.", "search_for_reactions": "The sorts of reaction were chosen by rule, from the molecule's groups and the face's sites. Each was searched with the potential PET-MAD (PET-MAD-S 1.6, learned from r²SCAN without spin), with D3(BJ) added, from many docked starts at a few sites of each kind and from the lowest poses, by climbing from half-made bonds and by driving them. A second search with a learned potential proposed further paths. DFT followed the likeliest paths of the likeliest sorts, going by their tops and by how firmly their products are held. A product is its own path's, and a lower one may lie at another site. A saddle has a negative curvature in DFT, and was followed down on both sides. No barrier was searched for between the gas, the bound state and a path's own start, unless its outcome or doubts say so. A lower path, or another reaction altogether, may exist.", "warnings": "The optimiser's points go through the program's interface for dynamics, which can warn of a trajectory's energy whenever the search jumps to an unrelated structure. A real change of electronic state at a given structure shows against its single point, and is then listed as a doubt.", "states": "All of these are r²SCAN+rVV10's, unless a key names another method. An atom's number is its place in the cell, and a bonded neighbour is any atom within about 1.3 times the sum of the covalent radii, which at a saddle can be a mere contact. Energies count from the surface before the step, with any arriving gas far away. An imaginary wavenumber is from DFT's curvature along a direction that the optimiser's model gave, so its size is a lower limit. A slab's gap and edges are those of the whole thin slab at its k-points, surface states and underside included, so they aren't the material's own. Where a molecule has no bound empty level, its LUMO is a state of its box. The dipole is the whole cell's, and is positive where its positive end is on top. Lists of vibrations hold the other atoms still, and so can give a smaller imaginary one. Positions are those of the molecule and the atoms that hold it, with the vacuum along +z."}, "known_errors": ["This method's transition states missed our check against measurements: r²SCAN+rVV10 put 18 of 19, mostly of small molecules on silicon and metals, lower against the gas than experiments do, and was off by 0.38 eV on average (76% of their mean size, or 3.7 decades in a rate at 250 °C), and rev-vdW-DF2 by 0.30 eV (59%). A second check judged r²SCAN+rVV10's mean errors by pass marks that we fixed beforehand. Its measurements are mostly of small molecules, and its desorptions mostly of weakly bound ones, near 200 K. The 55 free-energy barriers to desorption from metals were 22% off, mostly too high, which passes, but is no better than guessing one value for all (rev-vdW-DF2 was 30% off, mostly too low, and misses). Without Au and Ag r²SCAN+rVV10's error is 32%, which would miss. The 31 on bare oxides and graphite were 18% off, which passes (rev-vdW-DF2 was 29% off, and misses). The 20 prefactors of desorption were 1.5 decades off, mostly too high, which only just passes, but is no better than guessing one value for all. The 16 free-energy barriers to a first reaction on metals were 26% off, mostly too low, which misses (rev-vdW-DF2 was 26% off, mostly too low, and misses). The 14 free-energy barriers to a layer's decomposition on metals were 51% off, mostly too high, which misses, and is no better than guessing one value for all (rev-vdW-DF2 was 50% off, and misses). The worst was four times too high, in a perfect layer that left its fragments no free site, and 3 more layers gave no value. The 10 chances that a precursor reacts at a collision were 4.2 decades off, too high in 8, which misses, and is no better than guessing one value for all (rev-vdW-DF2 was 4.0 decades off, too high in 8, and misses). About half of those references are our estimates from the dose that saturates a face, whereas the calculation is for its best site. The 12 chances that H₂ or CH₄ reacts at a collision with a metal were 1.6 decades off, too high in 12, which passes (rev-vdW-DF2 was 1.0 decades off, too high in 10, and passes). The 43 full layers' densities were 27% off, which misses. On metals the outcome was right for 42 of 43 molecules that react on heating, and 18 of 27 that leave whole, which misses. Another 5 of its slowest cases hadn't ended. No rate was checked for a precursor of Mo, Ru or Hf, on a native oxide, or for any precursor on a layer.", "In r²SCAN+rVV10, 39 bound states moved by 0.02 eV on average (1% of the binding), and by 0.2 eV at most. The tops of 34 fastest reactions moved by 0.11 eV (11% of the barrier): four were lower by 0.1 to 0.5 eV, and three were higher, the worst by 0.8 and 1.2 eV. Once a slower reaction's top fell by 0.5 eV, which made it the fastest. Both searches share their potentials and their rules for sites, so they can miss the same path.", "Outside the rates, energies are electronic ones, extrapolated to no smearing, with no zero-point, thermal or entropy terms and no spin–orbit coupling. They hold for this slab and coverage, and the slab's size wasn't varied for this case.", "The face is one ideal slab, without steps, defects or impurities other than any that its description names, and it carries one such molecule in each cell.", "These are calculated steps on ideal slabs, and no forecast of whether or where a film grows, even where the methods agree. A rule that we built on such steps called 22 of 50 published cases of selective deposition rightly (44%), where always saying “no selectivity” gets 25.", "The Al₂O₃ slab isn't in its lowest form. The values here count from the slab as it was prepared, unless they say otherwise."], "doubts": ["This is one patch of 1.1 nm² of one glass, whose sites differ from each other and from other patches'."], "binding": {"value": {"quantity": "adsorption energy, which is negative where it binds. With its sign turned it's the barrier to desorption, if none lies in the way of adsorption", "eV": {"r²SCAN+rVV10": -2.05, "HSE06-D3(BJ)": -2.05, "optB88-vdW": -2.11, "rev-vdW-DF2": -1.86, "ωB97M-V": -2.02}, "agreement": "The slab's 5 methods with dispersion agree on the sign, and span 0.25 eV, or 12% of r²SCAN+rVV10's value."}, "relaxed_poses_above_the_lowest_in_r²SCAN+rVV10_eV": "0.00, 0.04, 0.04, 0.13, 0.14, 0.19, 0.21. These are the relaxations' own energies, before any search for a lower magnetic state.", "held_by": "1 bond between its O and the face's Al, 3 hydrogen bonds between its H and the face's O and 1 hydrogen bond between its O and the face's H", "shortest_distances_Å": {"its O to the face's Al": 1.97, "its H to the face's O": 1.73, "its O to the face's H": 1.74}, "its_most_stretched_bond": "Si–O, by 5%", "states": {"the surface alone": {"bonded_neighbours_Å": {"Al89": "O90 1.82, O81 1.85, O71 1.85, O56 1.88, O78 1.93", "O106": "H107 0.96, Al75 1.71"}, "bader_charges_e": {"Al89": 2.59, "O106": -1.44}, "gap_eV": {"r²SCAN+rVV10": 4.59, "HSE06-D3(BJ)": 5.68}, "band_edges_from_the_vacuum_eV": {"r²SCAN+rVV10": {"highest_filled": -6.72, "lowest_empty": -2.14}, "HSE06-D3(BJ)": {"highest_filled": -7.6, "lowest_empty": -1.92}}, "dipole_e_Å": -0.24}, "the free molecule": {"bonded_neighbours_Å": {"Si112": "O128 1.64, O126 1.64, O130 1.64, C116 1.85", "O126": "H127 0.96, Si112 1.64", "H131": "O130 0.96"}, "bader_charges_e": {"Si112": 3.23, "O126": -1.43, "H131": 0.59}, "homo_lumo_gap_eV": {"r²SCAN+rVV10": 6.62, "HSE06-D3(BJ)": 7.07}}, "the bound molecule": {"bonded_neighbours_Å": {"Al89": "O90 1.82, O71 1.88, O81 1.93, O78 1.93, O126 1.97, O56 2.09", "O106": "H107 0.96, Al75 1.75", "Si112": "O130 1.60, O128 1.63, O126 1.71, C116 1.85", "O126": "H127 0.97, Si112 1.71, Al89 1.97", "H131": "O130 0.99"}, "bader_charges_e": {"Al89": 2.61, "O106": -1.41, "Si112": 3.22, "O126": -1.48, "H131": 0.66, "sum over the atoms from the gas": -0.04}, "gap_eV": {"r²SCAN+rVV10": 4.69, "HSE06-D3(BJ)": 5.76}, "dipole_e_Å": -0.14}}, "vibrations": {"method": "r²SCAN+rVV10, harmonic, with imaginary wavenumbers written as negative", "moving_atoms": "C4H14O5Si", "zero_point_energy_less_the_reactants_eV": 0.12, "wavenumbers_per_cm": [3881, 3753, 3448, 3366, 3153, 3089, 3081, 3063, 3048, 3021, 3010, 3003, 3001, 2973, 1502, 1492, 1482, 1474, 1432, 1398, 1380, 1335, 1321, 1303, 1226, 1199, 1118, 1101, 1082, 1076, 1061, 1037, 1006, 994, 971, 895, 879, 869, 859, 795, 765, 740, 717, 710, 693, 665, 621, 582, 545, 495, 473, 419, 396, 352, 344, 334, 290, 260, 246, 240, 218, 208, 182, 169, 139, 124, 109, 85, 68, 66, 47, -38]}, "positions_Å": "O56 8.60 5.94 13.54; O71 8.94 6.82 15.95; Al75 9.13 2.48 15.84; O78 6.48 7.13 14.84; O81 6.00 4.67 14.91; Al89 7.60 5.63 15.35; O90 8.63 4.13 15.38; O106 9.85 2.54 17.43; H107 10.68 2.99 17.59; Si112 6.58 4.30 18.27; C113 1.85 5.48 18.01; C114 3.16 4.77 18.31; C115 4.17 5.68 19.00; C116 5.43 4.97 19.54; H117 1.17 4.87 17.41; H118 1.33 5.77 18.92; H119 2.02 6.40 17.43; H120 3.58 4.37 17.38; H121 2.97 3.90 18.95; H122 4.48 6.47 18.30; H123 3.67 6.20 19.83; H124 6.00 5.66 20.18; H125 5.13 4.15 20.20; O126 7.04 5.59 17.24; H127 7.65 6.21 17.66; O128 5.84 3.28 17.24; H129 5.64 3.68 16.36; O130 7.88 3.66 18.96; H131 8.62 3.25 18.44"}, "reactions": [{"sort": "exchange of its OH with the face's O–H", "equation": "O–H* + Si(nBu)(OH)₃ → O–Si(nBu)(OH)₂* + H₂O", "outcome": "DFT's search first gave a path at whose start a proton had already moved. DFT drove that back, to a minimum at about -0.85 eV in r²SCAN+rVV10, and the saddle on that way is the one given. The rest of the path has a saddle 0.49 eV lower in r²SCAN+rVV10, and any doubts or notes on a saddle are that part's. The other proposed paths weren't followed again.", "doubts": ["Some of these results are doubtful; see the notes after them."], "values": [{"quantity": "barrier, from the bound molecule to the highest saddle", "eV": {"r²SCAN+rVV10": 1.2, "HSE06-D3(BJ)": 1.26, "optB88-vdW": 1.27, "rev-vdW-DF2": 1.22, "ωB97M-V": 1.27}, "agreement": "The slab's 5 methods with dispersion span 0.07 eV, or 6% of r²SCAN+rVV10's value."}, {"quantity": "energy of the highest saddle, from the reactants apart", "eV": {"r²SCAN+rVV10": -0.85, "HSE06-D3(BJ)": -0.8, "optB88-vdW": -0.84, "rev-vdW-DF2": -0.64, "ωB97M-V": -0.75}, "agreement": "The slab's 5 methods with dispersion agree on the sign, and span 0.21 eV, or 25% of r²SCAN+rVV10's value."}, {"quantity": "reaction energy with all the products on the surface, from the reactants apart", "eV": {"r²SCAN+rVV10": -1.56, "HSE06-D3(BJ)": -1.6, "optB88-vdW": -1.53, "rev-vdW-DF2": -1.32}}, {"quantity": "reaction energy with the by-product in the gas, from the reactants apart", "eV": {"r²SCAN+rVV10": -0.79, "HSE06-D3(BJ)": -0.89, "optB88-vdW": -0.8, "rev-vdW-DF2": -0.64, "ωB97M-V": -0.82}, "agreement": "The slab's 5 methods with dispersion agree on the sign, and span 0.25 eV, or 32% of r²SCAN+rVV10's value."}, {"quantity": "desorption energy of the by-product, which includes the surface's relaxation afterwards, with no barrier searched for", "eV": {"r²SCAN+rVV10": 0.77, "HSE06-D3(BJ)": 0.71, "optB88-vdW": 0.72, "rev-vdW-DF2": 0.68, "ωB97M-V": 0.68}, "agreement": "The slab's 5 methods with dispersion agree on the sign, and span 0.09 eV, or 12% of r²SCAN+rVV10's value."}], "notes": ["Where two minima follow each other on the path, the saddle between them wasn't located. They can differ in conformation or in bonding."], "states": [{"state": "the saddle", "lengths_Å": {"H102–O103": 1.31, "O71–Si112": 1.79, "O71–H102": 1.15}, "imaginary_wavenumber_per_cm": 308, "bonded_neighbours_Å": {"O71": "H102 1.15, Si112 1.79, Al88 1.92, Al89 2.04", "H102": "O71 1.15", "O103": "H104 0.97, Al84 1.76", "Si112": "O130 1.62, O126 1.76, O71 1.79, O128 1.92, C116 1.89"}, "bader_charges_e": {"O71": -1.59, "H102": 0.64, "Si112": 3.22}, "gap_eV": {"r²SCAN+rVV10": 4.45, "HSE06-D3(BJ)": 5.41}, "dipole_e_Å": -0.21}, {"state": "the path's end", "is": "a minimum", "energy_eV": -1.56, "lengths_Å": {"H104–O126": 0.98, "Si112–O71": 1.64, "O103–H104": 1.73, "Si112–O126": 3.27, "H102–O103": 0.96, "O71–H102": 3.2}, "bonded_neighbours_Å": {"O71": "Si112 1.64, Al88 1.85, Al89 1.96", "H102": "O103 0.96", "O103": "H102 0.96, Al84 1.72", "H104": "O126 0.98", "Si112": "O130 1.60, O71 1.64, O128 1.73, C116 1.85", "O126": "H127 0.97, H104 0.98"}, "bader_charges_e": {"O71": -1.7, "H102": 0.59, "O103": -1.43, "H104": 0.63, "Si112": 3.21, "O126": -1.24}, "gap_eV": {"r²SCAN+rVV10": 4.65, "HSE06-D3(BJ)": 5.71}, "dipole_e_Å": -0.13, "other_bonds_since_the_reactants": "Al89–O128 formed"}, {"state": "the surface after the step", "is": "a minimum", "lengths_Å": {"Si112–O71": 1.65, "H102–O103": 0.96, "O71–H102": 2.05}, "bonded_neighbours_Å": {"O71": "Si112 1.65, Al88 1.86, Al89 1.97", "H102": "O103 0.96", "O103": "H102 0.96, Al84 1.71", "Si112": "O130 1.59, O71 1.65, O128 1.72, C116 1.85"}, "bader_charges_e": {"O71": -1.7, "H102": 0.58, "O103": -1.44, "Si112": 3.21}, "gap_eV": {"r²SCAN+rVV10": 4.62, "HSE06-D3(BJ)": 5.72}, "band_edges_from_the_vacuum_eV": {"r²SCAN+rVV10": {"highest_filled": -6.69, "lowest_empty": -2.07}, "HSE06-D3(BJ)": {"highest_filled": -7.57, "lowest_empty": -1.85}}, "dipole_e_Å": -0.2, "other_bonds_since_the_reactants": "Al89–O128 formed"}], "vibrations_at_its_top": {"method": "r²SCAN+rVV10, harmonic, with imaginary wavenumbers written as negative", "moving_atoms": "C4H16O6Si", "zero_point_energy_less_the_reactants_eV": 0.02, "wavenumbers_per_cm": [3923, 3871, 3857, 3696, 3384, 3138, 3087, 3069, 3067, 3049, 3039, 3008, 3001, 2993, 2983, 1665, 1492, 1490, 1478, 1473, 1450, 1388, 1368, 1360, 1323, 1318, 1292, 1224, 1201, 1193, 1107, 1077, 1067, 1047, 1018, 980, 953, 901, 894, 886, 879, 865, 832, 786, 728, 719, 699, 672, 665, 640, 605, 590, 548, 526, 501, 467, 443, 432, 388, 361, 346, 331, 305, 301, 264, 263, 236, 220, 215, 201, 197, 184, 159, 156, 120, 100, 83, 74, 58, 39, -210]}, "positions_Å": {"the saddle": "O71 8.90 6.99 16.00; Al84 8.06 10.63 15.52; Al88 10.00 7.04 14.42; Al89 7.57 5.58 15.35; H102 8.65 8.10 16.17; O103 8.56 9.33 16.60; H104 9.35 9.36 17.16; Si112 9.05 6.58 17.74; C113 6.17 10.27 18.87; C114 5.83 8.89 19.41; C115 6.48 7.76 18.62; C116 7.97 7.55 18.95; H117 5.70 11.06 19.46; H118 7.25 10.45 18.87; H119 5.81 10.36 17.84; H120 4.74 8.77 19.38; H121 6.12 8.81 20.47; H122 5.95 6.82 18.81; H123 6.35 7.96 17.55; H124 8.45 8.52 19.13; H125 8.05 7.01 19.90; O126 10.42 7.68 17.73; H127 11.09 7.47 18.39; O128 7.51 5.57 17.19; H129 7.34 4.76 17.68; O130 9.87 5.29 18.30; H131 9.86 4.39 17.92", "the surface after the step": "O71 8.95 6.76 16.03; Al84 8.07 10.67 15.60; Al88 9.96 7.05 14.48; Al89 7.58 5.59 15.23; H102 8.61 8.69 16.64; O103 8.74 9.63 16.78; Si112 8.83 6.21 17.58; C113 7.66 10.34 19.90; C114 6.96 9.01 20.16; C115 7.14 7.98 19.04; C116 8.58 7.48 18.90; H117 7.47 11.05 20.72; H118 8.74 10.22 19.80; H119 7.30 10.79 18.97; H120 5.89 9.19 20.30; H121 7.32 8.58 21.10; H122 6.48 7.13 19.24; H123 6.79 8.42 18.10; H124 9.26 8.32 18.74; H125 8.90 7.00 19.83; O128 7.31 5.52 17.19; H129 6.97 4.74 17.64; O130 9.91 5.16 18.10; H131 10.06 4.24 17.72"}, "notes_on_the_results": {"doubts": ["Its top is that of an earlier step, on the one way that DFT traced back from its path's start, and another way might be lower.", "Si112–O126 parted between intermediate 1 and the path's end, where no saddle was located, so the saddles given are those of other parts of the step."]}}, {"sort": "scission of its O–H bond", "equation": "Si(nBu)(OH)₃ → C₄H₁₁O₃Si* + H*, by O–H scission", "reacting_bonds": {"where_the_path's_search_began": "with the molecule's H brought to an O atom bonded to three Al, and its O to an Al atom bonded to five O, across the bond between those", "bonds_to_form": ["H129–O81", "O128–Al89"], "bonds_to_break": ["O128–H129"], "bonds_free_to_break_or_stay": ["O81–Al89"]}, "outcome": "One saddle was found on the path.", "doubts": ["Some of these results are doubtful; see the notes after them."], "values": [{"quantity": "barrier, from the bound molecule to the highest saddle", "eV": {"r²SCAN+rVV10": 0.6, "HSE06-D3(BJ)": 0.57, "optB88-vdW": 0.62, "rev-vdW-DF2": 0.58, "ωB97M-V": 0.7}, "agreement": "The slab's 5 methods with dispersion span 0.13 eV, or 22% of r²SCAN+rVV10's value."}, {"quantity": "energy of the highest saddle, from the reactants apart", "eV": {"r²SCAN+rVV10": -1.44, "HSE06-D3(BJ)": -1.48, "optB88-vdW": -1.49, "rev-vdW-DF2": -1.28, "ωB97M-V": -1.32}, "agreement": "The slab's 5 methods with dispersion agree on the sign, and span 0.21 eV, or 15% of r²SCAN+rVV10's value."}, {"quantity": "reaction energy with all the products on the surface, from the reactants apart", "eV": {"r²SCAN+rVV10": -1.57, "HSE06-D3(BJ)": -1.6, "optB88-vdW": -1.65, "rev-vdW-DF2": -1.39, "ωB97M-V": -1.55}, "agreement": "The slab's 5 methods with dispersion agree on the sign, and span 0.26 eV, or 17% of r²SCAN+rVV10's value."}], "states": [{"state": "the saddle", "is": "a saddle", "energy_eV": -1.44, "lengths_Å": {"H129–O81": 1.18, "O128–Al89": 1.84, "O128–H129": 1.24, "O81–Al89": 2.27}, "angles_deg": {"O128–H129–O81": 146, "Al89–O81–H129": 64, "H129–O128–Al89": 81, "O81–Al89–O128": 67}, "imaginary_wavenumber_per_cm": 585, "bonded_neighbours_Å": {"O81": "H129 1.18, Al62 1.79, Al65 1.79, Al89 2.27", "Al89": "O90 1.81, O71 1.82, O128 1.84, O78 1.91, O56 2.10, O81 2.27", "O128": "H129 1.24, Si112 1.65, Al89 1.84", "H129": "O81 1.18, O128 1.24"}, "bader_charges_e": {"O81": -1.62, "Al89": 2.6, "O128": -1.61, "H129": 0.64, "sum over the atoms from the gas": -0.13}, "gap_eV": {"r²SCAN+rVV10": 4.6, "HSE06-D3(BJ)": 5.72}, "dipole_e_Å": -0.42}, {"state": "the path's end", "is": "a minimum", "energy_eV": -1.57, "lengths_Å": {"H129–O81": 0.99, "O128–Al89": 1.76, "O128–H129": 1.73, "O81–Al89": 2.5}, "bonded_neighbours_Å": {"O81": "H129 0.99, Al65 1.81, Al62 1.81", "Al89": "O128 1.76, O71 1.79, O90 1.81, O78 1.92, O56 2.34", "O128": "Si112 1.62, Al89 1.76", "H129": "O81 0.99"}, "bader_charges_e": {"O81": -1.56, "Al89": 2.6, "O128": -1.67, "H129": 0.65, "sum over the atoms from the gas": -0.19}, "gap_eV": {"r²SCAN+rVV10": 4.6, "HSE06-D3(BJ)": 5.72}, "dipole_e_Å": -0.45, "other_bonds_since_the_reactants": "O56–Al89 parted"}], "notes_on_the_results": {"doubts": ["In the saddle the molecule comes within 2.7 Å of its periodic image, so the values are those of a crowded layer."]}}, {"sort": "condensation of its O–H with the face's O–H group", "equation": "OH* + Si(nBu)(OH)₃ → C₄H₁₁O₃Si* + H₂O", "reacting_bonds": {"where_the_path's_search_began": "at an Al atom bonded to five O, beside an OH bonded to one Al", "bonds_to_form": ["H129–O106", "Al63–O128"], "bonds_to_break": ["O128–H129"], "bonds_free_to_break_or_stay": ["Al75–O106"]}, "outcome": "One saddle was found on the path.", "values": [{"quantity": "barrier, from the bound molecule to the highest saddle", "eV": {"r²SCAN+rVV10": 0.55, "HSE06-D3(BJ)": 0.56, "optB88-vdW": 0.77, "rev-vdW-DF2": 0.74, "ωB97M-V": 0.7}, "agreement": "The slab's 5 methods with dispersion span 0.22 eV, or 40% of r²SCAN+rVV10's value."}, {"quantity": "energy of the highest saddle, from the reactants apart", "eV": {"HSE06-D3(BJ)": -1.49, "optB88-vdW": -1.34, "rev-vdW-DF2": -1.12, "ωB97M-V": -1.32}}, {"quantity": "reaction energy with all the products on the surface, from the reactants apart", "eV": {"r²SCAN+rVV10": -1.52, "HSE06-D3(BJ)": -1.51, "optB88-vdW": -1.34, "rev-vdW-DF2": -1.11, "ωB97M-V": -1.36}, "agreement": "The slab's 5 methods with dispersion agree on the sign, and span 0.41 eV, or 27% of r²SCAN+rVV10's value."}, {"quantity": "reaction energy with the by-product in the gas, from the reactants apart", "eV": {"r²SCAN+rVV10": -0.5, "HSE06-D3(BJ)": -0.61, "optB88-vdW": -0.46, "rev-vdW-DF2": -0.24, "ωB97M-V": -0.5}, "agreement": "The slab's 5 methods with dispersion agree on the sign, and span 0.37 eV, or 74% of r²SCAN+rVV10's value."}, {"quantity": "desorption energy of the by-product, which includes the surface's relaxation afterwards, with no barrier searched for", "eV": {"r²SCAN+rVV10": 1.01, "HSE06-D3(BJ)": 0.9, "optB88-vdW": 0.87, "rev-vdW-DF2": 0.87, "ωB97M-V": 0.86}, "agreement": "The slab's 5 methods with dispersion agree on the sign, and span 0.15 eV, or 15% of r²SCAN+rVV10's value."}], "notes": ["Where two minima follow each other on the path, the saddle between them wasn't located. They can differ in conformation or in bonding."], "states": [{"state": "the saddle", "is": "a saddle", "lengths_Å": {"H129–O106": 1.19, "O128–H129": 1.23, "Al75–O106": 1.84}, "angles_deg": {"O128–H129–O106": 173, "Al75–O106–H129": 101, "H129–O128–Al63": 98}, "imaginary_wavenumber_per_cm": 244, "bonded_neighbours_Å": {"Al63": "O66 1.78, O79 1.84, O77 1.89, O52 1.95, O48 1.98, O128 2.10", "Al75": "O90 1.77, O77 1.82, O106 1.84, O100 1.86, O67 2.11, O79 2.34", "O106": "H107 0.96, H129 1.19, Al75 1.84", "O128": "H129 1.23, Si112 1.63, Al63 2.10", "H129": "O106 1.19, O128 1.23"}, "bader_charges_e": {"Al63": 2.61, "Al75": 2.59, "O106": -1.35, "O128": -1.58, "H129": 0.63}, "gap_eV": {"r²SCAN+rVV10": 4.59, "HSE06-D3(BJ)": 5.64}, "dipole_e_Å": -0.09, "other_bonds_since_the_reactants": "O67–Al75 formed"}, {"state": "the path's end", "is": "a minimum", "energy_eV": -1.52, "lengths_Å": {"H129–O106": 1.06, "Al63–O128": 1.99, "O128–H129": 1.43, "Al75–O106": 1.89}, "bonded_neighbours_Å": {"Al63": "O66 1.78, O79 1.85, O77 1.90, O52 1.95, O128 1.99, O48 2.05", "Al75": "O90 1.77, O77 1.81, O100 1.86, O106 1.89, O67 2.02, O79 2.33", "O106": "H107 0.96, H129 1.06, Al75 1.89", "O128": "Si112 1.62, Al63 1.99", "H129": "O106 1.06"}, "bader_charges_e": {"Al63": 2.61, "Al75": 2.59, "O106": -1.33, "O128": -1.62, "H129": 0.64}, "gap_eV": {"r²SCAN+rVV10": 4.54, "HSE06-D3(BJ)": 5.58}, "dipole_e_Å": -0.07, "other_bonds_since_the_reactants": "O67–Al75 formed"}, {"state": "the surface after the step", "is": "a minimum", "lengths_Å": {"Al63–O128": 1.84}, "bonded_neighbours_Å": {"Al63": "O66 1.77, O128 1.84, O79 1.88, O52 1.94, O77 1.94, O48 2.05", "Al75": "O90 1.75, O77 1.78, O67 1.85, O100 1.86, O79 2.15", "O128": "Si112 1.59, Al63 1.84"}, "bader_charges_e": {"Al63": 2.61, "Al75": 2.58, "O128": -1.67}, "gap_eV": {"r²SCAN+rVV10": 4.31, "HSE06-D3(BJ)": 5.26}, "band_edges_from_the_vacuum_eV": {"r²SCAN+rVV10": {"highest_filled": -6.34, "lowest_empty": -2.04}, "HSE06-D3(BJ)": {"highest_filled": -7.08, "lowest_empty": -1.82}}, "dipole_e_Å": -0.16, "other_bonds_since_the_reactants": "O67–Al75 formed, and O74–Al83 parted"}]}], "other_sorts_that_were_searched": [{"sort": "scission of its Si–OH bond", "equation": "Si(nBu)(OH)₃ → Si(nBu)(OH)₂* + OH*", "outcome": "The potential ranked it behind those above, so DFT didn't follow it."}], "rates": {"about": "Rates are by transition-state theory, from each named method's energies on r²SCAN+rVV10's structures, with a value for each temperature. The spread is the range of the methods' logarithms. rev-vdW-DF2 and optB88-vdW are close kin, so their agreement shows little. Gases are ideal, with their translation, rigid rotation, symmetry number and spin. Calculated vibrations are r²SCAN+rVV10's harmonic ones, of the whole molecule and of the surface's light atoms that it engages. A small imaginary one counts as real, and any under 50 cm⁻¹ is raised to that. Estimated vibrations come from a rule of ours, which turns a gas's rigid motions into soft vibrations and is fitted to calculated ones, so their prefactors are only typical ones. On 919 calculated states, most of them outside that fit, it misses the free energy's thermal part by 12% on average (about 13-fold in a rate at 280 °C), and by far more with bulky ligands, so it's shifted to match a like calculated state where there is one. Every site is taken to cover 0.2 nm², to match the calculated one, to ignore its neighbours and to trap each molecule that strikes it while it's empty. Desorption follows from that by detailed balance. “At once” marks a constant over kT/h, about 10¹³ s⁻¹, where this theory fails and no spread is given. A reaction's rate is how fast an unreacted site is converted for good, if that were its only reaction. A product can fall back until its by-product leaves, or until a further step uses it up, which is assumed to take a second. Only the time that a site spends unreacted is counted, so a rate can exceed that step's. The rate includes the wait for a molecule, so it can't exceed the collisions, and methods that all reach that limit may still differ on the barrier. Tunnelling, other conformers and a weakly bound molecule's free gliding are left out, so the spread isn't the whole error. These are single steps on an ideal face, and not rates of growth.", "celsius": [150, 250, 350, 450], "gas_pressure_Pa": 10, "log10_collisions_with_a_site_per_second": [4.3, 4.3, 4.3, 4.2], "the_whole_molecule": {"vibrations": "calculated", "entropy_of_adsorption_J_per_mol_K_at_250_C_and_1_bar": -250, "desorption": {"log10_prefactor_per_second_at_250_C": 21.2, "log10_rate_constant_per_second": {"r²SCAN+rVV10": [-2.1, 2.3, 5.3, 7.5], "rev-vdW-DF2": [0.1, 4.1, 6.8, 8.8], "optB88-vdW": [-2.8, 1.8, 4.9, 7.1], "HSE06-D3(BJ)": [-2.2, 2.3, 5.3, 7.5], "ωB97M-V": [-1.8, 2.6, 5.6, 7.7], "spread": [2.9, 2.3, 1.9, 1.7]}}, "log10_share_of_sites_taken_if_it_did_not_react": {"r²SCAN+rVV10": [0.0, 0.0, -1.1, -3.3], "rev-vdW-DF2": [0.0, -0.2, -2.6, -4.6], "optB88-vdW": [0.0, 0.0, -0.7, -2.9], "HSE06-D3(BJ)": [0.0, 0.0, -1.1, -3.2], "ωB97M-V": [0.0, 0.0, -1.3, -3.5], "spread": [0.0, 0.2, 1.9, 1.7]}}, "reactions": [{"equation": "O–H* + Si(nBu)(OH)₃ → O–Si(nBu)(OH)₂* + H₂O", "vibrations": "calculated and estimated", "over_its_transition_state_from_the_bound_molecule": {"log10_prefactor_per_second_at_250_C": 12.3, "log10_rate_constant_per_second": {"r²SCAN+rVV10": [-0.9, 1.6, 3.3, 4.6], "rev-vdW-DF2": [-1.1, 3.2, 4.5], "optB88-vdW": [-1.7, 0.9, 2.8, 4.1], "HSE06-D3(BJ)": [-1.6, 1.1, 2.9, 4.2], "ωB97M-V": [-1.8, 0.9, 2.8, 4.1]}}, "log10_reverse_rate_constant_per_second": {"r²SCAN+rVV10": [7.2, 8.7, 9.8, 10.6], "rev-vdW-DF2": [7.6, 9.1, 10.1, 10.8], "optB88-vdW": [7.5, 9.0, 10.0, 10.8], "HSE06-D3(BJ)": [6.1, 7.9, 9.1, 10.0], "ωB97M-V": [6.8, 8.4, 9.5, 10.4], "spread": [1.2, 0.8]}, "desorption_of_its_by_product": {"log10_rate_constant_per_second": {"rev-vdW-DF2": [10.2, 11.7, 12.7, "at once"], "optB88-vdW": [9.7, 11.3, 12.3, 13.1], "HSE06-D3(BJ)": [9.9, 11.4, 12.5, "at once"], "ωB97M-V": [10.3, 11.8, 12.7, "at once"]}}, "log10_chance_that_a_colliding_molecule_reacts_before_it_leaves": {"r²SCAN+rVV10": [0.0, -0.8, -2.0, -2.9], "rev-vdW-DF2": [-1.2, -3.6, -4.3], "optB88-vdW": [0.0, -0.9, -3.0], "HSE06-D3(BJ)": [-0.1, -1.2, -2.4, -3.3], "ωB97M-V": [-0.3, -1.7, -2.8, -3.6]}, "log10_rate_per_site_per_second_if_it_were_the_only_reaction": {"r²SCAN+rVV10": [-0.9, 1.6, 2.2, 1.3], "rev-vdW-DF2": [-1.1, 1.2, 0.6, -0.1], "optB88-vdW": [-1.7, 0.9, 1.2], "HSE06-D3(BJ)": [-1.6, 1.1, 1.8, 0.9], "ωB97M-V": [-1.8, 0.9, 0.6]}}, {"equation": "Si(nBu)(OH)₃ → C₄H₁₁O₃Si* + H*, by O–H scission", "note": "By r²SCAN+rVV10 at 150 °C its product mostly falls back, so its rate rests on the assumed further step, and would be higher if that is quicker.", "vibrations": "calculated", "over_its_transition_state_from_the_bound_molecule": {"log10_prefactor_per_second_at_250_C": 13.8, "log10_rate_constant_per_second": {"r²SCAN+rVV10": [7.7, 8.8, 9.6, 10.2], "rev-vdW-DF2": [7.9, 9.0, 9.8, 10.3], "optB88-vdW": [7.5, 8.7, 9.5, 10.1], "HSE06-D3(BJ)": [8.1, 9.1, 9.9, 10.4], "ωB97M-V": [6.5, 7.9, 8.8, 9.5], "spread": [1.6, 1.2, 1.1, 0.9]}}, "log10_rate_per_site_per_second_if_it_were_the_only_reaction": {"r²SCAN+rVV10": [-5.3, -4.3, -4.7, -6.3], "rev-vdW-DF2": [-5.3, -4.5, -6.1, -7.6], "optB88-vdW": [-5.1, -4.0, -4.0, -5.7], "HSE06-D3(BJ)": [-5.0, -4.0, -4.4, -6.1], "ωB97M-V": [-5.3, -4.2, -4.8, -6.4], "spread": [0.3, 0.5, 1.9]}}, {"equation": "OH* + Si(nBu)(OH)₃ → C₄H₁₁O₃Si* + H₂O", "vibrations": "calculated", "over_its_transition_state_from_the_bound_molecule": {"log10_prefactor_per_second_at_250_C": 10.1, "log10_rate_constant_per_second": {"r²SCAN+rVV10": [5.0, 6.0, 6.6, 7.1], "rev-vdW-DF2": [4.1, 5.1, 5.7], "optB88-vdW": [3.8, 4.8, 5.5], "HSE06-D3(BJ)": [4.8, 5.8, 6.5, 7.0], "ωB97M-V": [3.2, 4.5, 5.4, 6.0]}}, "log10_reverse_rate_constant_per_second": {"r²SCAN+rVV10": ["at once", "at once", "at once", "at once"], "rev-vdW-DF2": ["at once", "at once", "at once", "at once"], "optB88-vdW": ["at once", "at once", "at once", "at once"], "HSE06-D3(BJ)": ["at once", "at once", "at once", "at once"], "ωB97M-V": ["at once", "at once", "at once", "at once"]}, "desorption_of_its_by_product": {"log10_rate_constant_per_second": {"r²SCAN+rVV10": [6.3, 8.5, 10.0, 11.1], "rev-vdW-DF2": [8.0, 9.9, 11.2, 12.1], "optB88-vdW": [8.0, 9.9, 11.1], "HSE06-D3(BJ)": [7.7, 9.6, 10.9, 11.9], "ωB97M-V": [8.1, 10.0, 11.2, 12.1]}}, "log10_chance_that_a_colliding_molecule_reacts_before_it_leaves": {"rev-vdW-DF2": [-3.3, -3.9, -4.3, -4.6], "optB88-vdW": [-0.8, -1.8, -2.5, -3.1], "HSE06-D3(BJ)": [0.0, -0.5, -1.3, -2.0], "ωB97M-V": [-0.5, -2.2, -2.8]}, "log10_rate_per_site_per_second_if_it_were_the_only_reaction": {"rev-vdW-DF2": [-3.3, 0.0, 0.0], "optB88-vdW": [-3.5, 0.0, 1.7, 1.2], "HSE06-D3(BJ)": [-1.1, 2.0, 2.9, 2.2], "ωB97M-V": [1.2, 2.0]}}]}, "run_times": ["placing of the adsorbate's starts, by geometry alone: 5 s on 4 vCPUs (Intel Xeon).", "relaxations with a learned potential, and not DFT, 2 runs (131 atoms): 2 to 58 s each on one shared H100.", "anneals by molecular dynamics, and relaxations with a learned potential, and not DFT, 4 runs (128 to 131 atoms): 14 to 61 s each on one shared H100.", "search for poses with the learned potential PET-MAD-S 1.6.0 and D3 (131 atoms): 1,385 s on 16 vCPUs (AMD EPYC).", "r²SCAN+rVV10 relaxation, with the learned potential PET-MAD choosing the steps, 17 runs (111 to 131 atoms): 40 to 145 s each on 16 vCPUs (AMD EPYC, Intel Xeon).", "r²SCAN+rVV10 single point, with a search for lower electronic states, 24 runs (111 to 131 atoms): 41 to 204 s each on 16 vCPUs (AMD EPYC, Intel Xeon).", "r²SCAN+rVV10 relaxation of a molecule in the DFT code, with the learned potential PET-MAD choosing the steps, 3 runs (3 to 20 atoms): 14 to 67 s each on 8 vCPUs (AMD EPYC, Intel Xeon).", "r²SCAN+rVV10 single point of a molecule in the DFT code, with a search for lower electronic states, 3 runs (3 to 20 atoms): 12 to 62 s each on 8 vCPUs (AMD EPYC, Intel Xeon).", "search for the step's paths with the learned potential PET-MAD and D3(BJ), 4 runs (131 atoms): 3,521 to 7,745 s each on 32 vCPUs (Intel Xeon).", "first guesses at the step's saddles with the learned potential PET-MAD and D3(BJ), 4 runs (131 atoms): 382 to 479 s each on 16 vCPUs (AMD EPYC).", "searches for saddles and their ends with a learned potential, and not DFT, 12 runs (131 atoms): 27 to 852 s each on one shared H100.", "turning groups about their bonds, with no energies, 4 runs: 2 to 3 s each on 4 vCPUs (AMD EPYC).", "checks of the proposed structures with the learned potential PET-MAD and D3(BJ), 4 runs (131 atoms): 261 to 2,471 s each on 8 vCPUs (Intel Xeon).", "r²SCAN+rVV10 search for saddles and their ends in the DFT code, with the learned potential PET-MAD choosing the steps, 3 runs (131 atoms): 610 to 3,092 s each on 32 vCPUs (AMD EPYC).", "rev-vdW-DF2 single point of a molecule in the DFT code, with a search for lower electronic states, 3 runs (3 to 20 atoms): 22 to 65 s each on 8 vCPUs (AMD EPYC, Intel Xeon).", "optB88-vdW single point of a molecule in the DFT code, with a search for lower electronic states, 3 runs (3 to 20 atoms): 23 to 107 s each on 8 vCPUs (Intel Xeon).", "HSE06-D3(BJ) single point of a molecule in the DFT code, with a search for lower electronic states (20 atoms): 11 s on one H100.", "ωB97M-V single point of a molecule in the DFT code, with a search for lower electronic states (20 atoms): 16 s on one H100.", "rev-vdW-DF2 single point, with a search for lower electronic states, 3 runs (111 to 131 atoms): 35 to 58 s each on 16 vCPUs (AMD EPYC, Intel Xeon).", "optB88-vdW single point, with a search for lower electronic states, 3 runs (111 to 131 atoms): 47 to 57 s each on 16 vCPUs (AMD EPYC, Intel Xeon).", "HSE06-D3(BJ) single point, with a search for lower electronic states (111 atoms): 17 s on one H200.", "ωB97M-V single point, with a search for lower electronic states (111 atoms): 26 s on one H200.", "rev-vdW-DF2 single points on 3 structures in the DFT code, with a search for lower electronic states (131 atoms): 115 s on 16 vCPUs (AMD EPYC).", "optB88-vdW single points on 3 structures in the DFT code, with a search for lower electronic states (131 atoms): 150 s on 16 vCPUs (AMD EPYC).", "HSE06-D3(BJ) single points on 3 structures in the DFT code, with a search for lower electronic states (131 atoms): 1,297 s on 16 vCPUs (Intel Xeon).", "ωB97M-V single points on 3 structures in the DFT code, with a search for lower electronic states (131 atoms): 1,256 s on 16 vCPUs (AMD EPYC).", "HSE06-D3(BJ) single point of a molecule in the DFT code, with a search for lower electronic states, 2 runs (3 atoms): 14 to 24 s each on 8 vCPUs (Intel Xeon).", "ωB97M-V single point of a molecule in the DFT code, with a search for lower electronic states, 2 runs (3 atoms): 59 to 62 s each on 8 vCPUs (Intel Xeon).", "rev-vdW-DF2 single points on 5 structures in the DFT code, with a search for lower electronic states (131 atoms): 478 s on 16 vCPUs (AMD EPYC).", "optB88-vdW single points on 5 structures in the DFT code, with a search for lower electronic states (131 atoms): 510 s on 16 vCPUs (Intel Xeon).", "HSE06-D3(BJ) single points on 5 structures in the DFT code, with a search for lower electronic states (131 atoms): 1,315 s on 16 vCPUs (Intel Xeon).", "ωB97M-V single points on 5 structures in the DFT code, with a search for lower electronic states (131 atoms): 4,123 s on 16 vCPUs (Intel Xeon).", "rev-vdW-DF2 single points on 4 structures in the DFT code, with a search for lower electronic states (131 atoms): 164 s on 16 vCPUs (AMD EPYC).", "optB88-vdW single points on 4 structures in the DFT code, with a search for lower electronic states (131 atoms): 168 s on 16 vCPUs (AMD EPYC).", "HSE06-D3(BJ) single points on 4 structures in the DFT code, with a search for lower electronic states (131 atoms): 918 s on 16 vCPUs (AMD EPYC).", "ωB97M-V single points on 4 structures in the DFT code, with a search for lower electronic states (131 atoms): 1,922 s on 16 vCPUs (AMD EPYC).", "r²SCAN+rVV10 force constants by finite differences in the DFT code, 39 runs (111 to 131 atoms): 177 to 1,338 s each on 16 vCPUs (AMD EPYC, Intel Xeon).", "r²SCAN+rVV10 force constants by finite differences in the DFT code, 2 runs (3 to 20 atoms): 65 to 806 s each on 8 vCPUs (AMD EPYC).", "HSE06-D3(BJ) single point, with a search for lower electronic states, 2 runs (131 atoms): 196 to 502 s each on 16 vCPUs (AMD EPYC, Intel Xeon).", "ωB97M-V single point, with a search for lower electronic states, 2 runs (131 atoms): 401 to 933 s each on 16 vCPUs (AMD EPYC, Intel Xeon).", "r²SCAN+rVV10 search for saddles and their ends in the DFT code, with the learned potential PET-MAD choosing the steps, 2 runs (131 atoms): 591 to 2,103 s each on 16 vCPUs (AMD EPYC, Intel Xeon)."]}